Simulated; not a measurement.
{"formula": "BaBiO3", "space_group": "Fm-3m", "property": "Seebeck coefficient against doping and temperature", "of": {"carriers": "holes"}, "method": {"name": "Boltzmann equation at a constant relaxation time, on HSE06's bands with spin–orbit coupling, as our own script fitted them to its levels and r²SCAN's", "program": "The DFT code and BoltzTraP2 26.3.1", "known_error": "In our tests on five undoped semimetals at 300 K, it had the wrong sign in two, and missed the measured coefficients by 8 to 79 μV/K, while it gave another, Fe₂VAl, a false gap of about 1 eV. In later tests with the DFT code on ScAs and WSi₂, whose bands overlap by over 1 eV, it had the right signs, and missed their small coefficients by up to 7 μV/K. In our tests on 16 doped crystals with gaps under 1 eV in r²SCAN, it missed 66 measured coefficients by 20 μV/K in the median, and nine in ten by under 70."}, "notes": ["BoltzTraP2 interpolated the bands from 296 k-points that symmetry leaves distinct, and misses further points near the edges by about 1 meV.", "The undoped values hang on the gap, and the coefficient above all on the assumption that electrons and holes have the same relaxation time.", "Each mass is that of one parabolic band with as many holes and the same conductivity or Seebeck coefficient. Those are of the holes alone, and count the undoped crystal's own among them.", "While one sign of carrier conducts, the coefficient depends on how the relaxation time changes with energy, and not on its length. The second set of values has scattering in proportion to the density of states, which in doped crystals missed measurements by more, nearly always falling short, and sometimes had the wrong sign.", "The highest power factor is sought among the dopings of 10¹⁷ to 10²¹ per cm³ that give the coefficient the carriers' own sign, and leave the Fermi level within 0.5 eV of the gap.", "Doping only moves the Fermi level in the static crystal's bands, which is crude at 10²¹ per cm³. Phonon drag and polarons are left out, and whether the crystal can be so doped or so heated isn't calculated."], "caution": "Some of these results are doubtful; see the notes after them.", "values": {"net_doping_per_cm3": [1e+18, 1e+19, 1e+20, 1e+21], "seebeck_coefficient_microvolt_per_K": {"300 K": [444, 443, 247, 54], "600 K": [-54, 102, 281, 93], "900 K": [-48, -15, 205, 118]}, "seebeck_coefficient_with_scattering_by_density_of_states_microvolt_per_K": {"300 K": [-248, 408, 254, 65], "600 K": [-236, -220, 202, 108], "900 K": [-171, -169, -34, 130]}, "conductivity_over_relaxation_time_1e18_per_ohm_m_s": {"300 K": [0.076, 0.6, 5.9, 59], "600 K": [1.6, 1.5, 6.0, 58], "900 K": [5.8, 5.6, 7.6, 58]}, "undoped_seebeck_coefficient_microvolt_per_K": {"300 K": -140, "600 K": -71, "900 K": -51}, "undoped_seebeck_coefficient_with_scattering_by_density_of_states_microvolt_per_K": {"300 K": -433, "600 K": -235, "900 K": -171}, "undoped_conductivity_over_relaxation_time_1e18_per_ohm_m_s": {"300 K": 0.059, "600 K": 1.6, "900 K": 5.8}, "undoped_carriers_of_each_sign_per_cm3": {"300 K": 2.9e+17, "600 K": 8.3e+18, "900 K": 3.1e+19}, "fermi_level_below_the_valence_band_top_eV": {"300 K": [-0.13, -0.07, -0.01, 0.12], "600 K": [-0.2, -0.17, -0.07, 0.12], "900 K": [-0.23, -0.22, -0.13, 0.11]}, "conductivity_mass_in_electron_masses": {"300 K": [0.47, 0.47, 0.47, 0.48], "600 K": [0.48, 0.48, 0.48, 0.48], "900 K": [0.48, 0.48, 0.48, 0.49]}, "seebeck_mass_in_electron_masses": {"300 K": [3.2, 3.2, 3.1, 1.8], "600 K": [2.3, 2.3, 2.3, 1.7], "900 K": [1.9, 1.9, 1.9, 1.5]}, "highest_power_factor_over_relaxation_time_1e10_W_per_m_K2_s": {"300 K": 41, "600 K": 70, "900 K": 90}, "doping_at_that_power_factor_per_cm3": {"300 K": 2e+20, "600 K": 4e+20, "900 K": 6e+20}, "seebeck_coefficient_at_that_power_factor_microvolt_per_K": {"300 K": 177, "600 K": 176, "900 K": 166}, "gap_of_these_bands_eV": 0.26}, "structure": {"cell": {"a": 8.742}, "sites": [["Ba", "8c", 0.25, 0.25, 0.25], ["Bi", "4a", 0, 0, 0], ["Bi", "4b", 0.5, 0.5, 0.5], ["O", "24e", 0.2418, 0, 0]], "relaxed_in": "r²SCAN", "starting_structure": "a calculated one from the Materials Project"}, "ground_state": {"method": "r²SCAN", "program": "dft", "energy_above_hull_meV_per_atom": 21, "magnetic_order": "none"}, "notes_on_the_results": {"notes": ["The bands are r²SCAN's, corrected by a fit to HSE06's own levels at 45 k-points. Near the edges the fit misses a point that is left out of it by about 1 meV, on average.", "The bands have a gap of 0.26 eV, against an overlap of 0.09 eV in r²SCAN with spin–orbit coupling.", "Within 0.3 eV of their top, the valence bands have maxima at W (6 valleys). Valleys with a barrier of under 15 meV between them count as one.", "If the real crystal has a gap, even HSE06 may leave it too narrow or closed, since the structure was relaxed without one, which can move the bonds that set it.", "The undoped crystal's own electrons and holes change the coefficient by 10 μV/K or more up to 10¹⁸ per cm³ at 300 K, up to 10²⁰ at 600 K and up to 10²⁰ at 900 K, and the second set's often at heavier doping and lower temperature too. Those values, of which some even have their sign reversed, hang on the gap, and on giving electrons and holes the same relaxation time.", "The remaining notes are on the crystal's structure and ground state.", "The crystal lies 21 meV per atom above another structure of this formula, a measured one (COD 2100570) in space group C2/m.", "The ground state's bands, in r²SCAN, touch or overlap only slightly, and that functional can close a real gap."]}, "run_times": {"this_property": ["r²SCAN+SOC single point with band energies, 6 runs (10 atoms, 7×7×7 k-mesh): from 9 s (bands at 4 k-points) to 31 s (bands at 169 k-points) on 16 vCPUs, summing to 1.7 min.", "Gaussian-process model of a hybrid's correction to the bands, 3 runs: 2 s each on 4 vCPUs (Intel Xeon), summing to 6 s.", "HSE06+SOC single point with band energies, 2 runs (10 atoms, 3×3×3 k-mesh, light settings): 62 s (bands at 18 k-points) and 73 s (bands at 23 k-points) on 16 vCPUs (AMD EPYC).", "BoltzTraP2, band interpolation and Boltzmann transport (10 atoms, 2 bands, 296 irreducible k-points): 6 s on 4 vCPUs (Intel Xeon).", "BoltzTraP2, band interpolation and search for valleys (10 atoms, 2 bands, 296 irreducible k-points): 10 s on 4 vCPUs (Intel Xeon).", "Together these used 65 vCPU-minutes."]}}